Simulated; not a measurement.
{"formula": "MnPdS4", "space_group": "Imma", "property": "electric field gradients and quadrupole couplings", "method": {"name": "r²SCAN", "program": "dft", "known_error": "In our tests on 74 crystals, none a known magnet or with a U, 83 quadrupole couplings lay typically 10% from the measured ones, but small ones can be far off, and in four salts with nearly degenerate d orbitals Fe's Mössbauer splittings were mostly 1.6 to 3 times too large."}, "notes": ["The gradients are for atoms at rest. Vzz is the tensor's principal value of largest size. A coupling is the size of eQVzz/h, for the isotope's tabulated quadrupole moment Q (Stone, IAEA, INDC(NDS)-0833, 2021). A site's number counts its element's sites in the structure's order.", "The gradients are those of the magnetic state, whose order, uneven filling of the orbitals or slight distortion can give a site a gradient or an asymmetry that the structure's symmetry forbids. Where it makes a site's atoms differ, the largest is given. An NQR line leaves out the hyperfine field of that order, which would split it.", "The remaining notes are on the crystal's structure and ground state.", "r²SCAN can choose the wrong magnetic order, or give one to a crystal that really has none."], "caution": "Some of these results are doubtful; see the notes after them.", "values": {"sites": {"Mn": {"Vzz_1e21_V_per_m2": -0.92, "asymmetry": 0.8, "Vzz_axis": "at 52° to its shortest bond (to S)", "isotope": "55Mn", "quadrupole_coupling_size_MHz": 7.34, "highest_NQR_line_MHz": 2.0}, "Pd": {"Vzz_1e21_V_per_m2": null}, "S1": {"Vzz_1e21_V_per_m2": 6.26, "asymmetry": 0.53, "isotope": "33S", "quadrupole_coupling_size_MHz": 10.5, "highest_NQR_line_MHz": 5.49}, "S2": {"Vzz_1e21_V_per_m2": -6.8, "asymmetry": 0.26, "isotope": "33S", "quadrupole_coupling_size_MHz": 11.4, "highest_NQR_line_MHz": 5.77}}}, "structure": {"cell": {"a": 6.765, "b": 7.076, "c": 9.72}, "sites": [["Mn", "4c", 0.25, 0.25, 0.25], ["Pd", "4a", 0, 0, 0], ["S", "8h", 0, 0.0206, 0.2462], ["S", "8i", 0.2374, 0.25, 0.0093]], "relaxed_in": "r²SCAN", "starting_structure": "a calculated one from the Alexandria database"}, "ground_state": {"method": "r²SCAN", "program": "dft", "energy_above_hull_meV_per_atom": 65, "magnetic_order": "antiferromagnetic"}, "notes_on_the_results": {"notes": ["In 10²¹ V/m², Vzz comes out as +1.18 (asymmetry 0.68) at Pd. That isn't given as a value, since it's what is left of large parts that cancel, on which our codes have disagreed.", "By Löwdin's projections, Mn's d orbitals hold 5.38 electrons, and dxy + dx²−y² − (dxz + dyz)/2 − dz² is −0.01, with z along the axis of Vzz. These counts move charge from anions to cations, so they compare only between sites with like neighbours, and to about 0.03 electron. A positive imbalance makes Vzz more positive, but uneven p orbitals, which aren't counted, often outweigh it.", "Where the asymmetry is near 1, Vzz's sign and axis say little.", "The remaining notes are on the crystal's structure and ground state.", "Calculated moments can open a gap as narrow as this crystal's in one that is really a metal, as r²SCAN's do in TaSe₂, though a real gap may also be wider."]}, "run_times": {"this_property": ["r²SCAN single point with electric field gradients (24 atoms, 90 k-points, spin-polarised): 25 s on 16 vCPUs (AMD EPYC).", "r²SCAN single point (24 atoms, 90 k-points, spin-polarised): 33 s on 16 vCPUs (AMD EPYC).", "Together these used 15 vCPU-minutes."]}}